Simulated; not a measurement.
{"formula": "Ti4Ir2Cu3", "space_group": "P-3m1", "property": "relaxed structure and formation energy", "method": {"name": "r²SCAN", "program": "dft", "known_error": "On alloys and other crystals with few anions or none in our tests, it missed measured formation enthalpies by 0.05 eV per atom and volumes by 1.5% on average. Its competing phases and elements may have used any of our builds. Put on one zero, their energies agreed within 0.13 meV per atom in nine of ten, but about one magnetic run in fifty ended in another state."}, "notes": ["A learned potential took the relaxation's first steps, and DFT finished it. No distortion of lower symmetry was looked for, except any that an order of spins or orbitals brings, so the crystal may be unstable against one.", "The values with spin–orbit coupling rest on a further run, with no atom moved and the spins started along c. All the others leave it out.", "The hull is built from a list of measured and predicted phases of these elements, in the same method. Most of those were relaxed by a learned potential and then loosely by DFT, which in a few left the potential's cell as it was.", "In our tests the cohesive energies of 22 transition metals missed by 0.4 eV per atom on average, and a compound carries its elements' errors in proportion.", "The states at the Fermi level are averaged over about 0.1 eV.", "A label such as Ti1 counts that element's sites, in the structure's order.", "The formation energy is relative to ω-Ti (lower in r²SCAN than its usual form), fcc Ir and fcc Cu.", "Our list of phases has no other structure of this formula, so none was compared.", "r²SCAN can give a metal moments that are too large, or that the real one lacks, and can choose the wrong order."], "caution": "Some of these results are doubtful; see the notes after them.", "structure": {"cell": {"a": 4.284, "c": 8.172}, "sites": [["Ti", "2c", 0, 0, 0.337], ["Ti", "2d", "1/3", "2/3", 0.1129], ["Ir", "2d", "1/3", "2/3", 0.7961], ["Cu", "1a", 0, 0, 0], ["Cu", "2d", "1/3", "2/3", 0.4676]], "relaxed_in": "r²SCAN", "before_relaxation": {"source": "a calculated one from the Alexandria database", "space_group": "C2/m", "cell": {"a": 8.083, "b": 4.002, "c": 8.278, "beta": 101.86}, "sites": [["Ti", "4i", 0.0203, 0, 0.3331], ["Ti", "4i", 0.3389, 0, 0.1117], ["Ir", "4i", 0.3188, 0, 0.7857], ["Cu", "2a", 0, 0, 0], ["Cu", "4i", 0.3399, 0, 0.4533]]}}, "values": {"formation_energy_eV_per_atom": -0.455, "energy_above_hull_meV_per_atom": 67, "cohesive_energy_eV_per_atom": 5.42, "band_gap_eV": 0.0, "states_at_fermi_level_per_eV_per_atom": 0.4, "unenhanced_sommerfeld_coefficient_mJ_per_K2_per_mol_of_atoms": 0.95, "density_g_per_cm3": 9.8, "volume_Å3_per_atom": 14.43, "magnetic_order": "antiferromagnetic", "kind_of_order_is_decided_in_this_method": true, "net_moment_μB_per_formula_unit": 0.0, "formation_energy_with_spin_orbit_eV_per_atom": -0.456, "band_gap_with_spin_orbit_eV": 0.0, "states_at_fermi_level_with_spin_orbit_per_eV_per_atom": 0.42, "dimensions_of_bonding": 3, "is_polar": false, "nearest_neighbours_Å": {"Cu–Cu": 2.53, "Ti–Ir": 2.58, "Ti–Cu": 2.64, "Ti–Ti": 2.66}, "neighbours": {"Ti1": "4 Ti (1 at 2.66 and 3 at 3.08 Å), 7 Cu (3 at 2.69, 1 at 2.75 and 3 at 2.94 Å) and 3 Ir at 2.70 Å", "Ti2": "4 Ir (3 at 2.58 and 1 at 2.59 Å), 4 Cu (3 at 2.64 and 1 at 2.90 Å) and 6 Ti (3 at 3.08 and 3 at 3.09 Å)", "Ir": "7 Ti (3 at 2.58, 1 at 2.59 and 3 at 2.70 Å) and 4 Cu (1 at 2.68 and 3 at 2.98 Å)", "Cu1": "8 Ti (6 at 2.64 and 2 at 2.75 Å) and 6 Ir at 2.98 Å", "Cu2": "3 Cu at 2.53 Å, 1 Ir at 2.68 Å and 7 Ti (3 at 2.69, 1 at 2.90 and 3 at 2.94 Å)"}, "lowest_mixture_of_other_formulas": [{"formula": "TiCu4", "space_group": "Pnma", "share_of_atoms": 0.417, "formation_energy_eV_per_atom": -0.091, "structure_is_from": "the Materials Project"}, {"formula": "Ti2Ir", "space_group": "I4/mmm", "share_of_atoms": 0.417, "formation_energy_eV_per_atom": -0.781, "structure_is_by_analogy": true}, {"formula": "TiIr", "space_group": "Cmmm", "share_of_atoms": 0.167, "formation_energy_eV_per_atom": -0.957, "structure_is_from": "OQMD"}], "energy_above_that_mixture_meV_per_atom": 67}, "notes_on_the_results": {"notes": ["The crystal's relaxation moved far from the starting structure.", "The crystal's relaxation began in space group C2/m with 9 atoms in the primitive cell, and ended within 0.03 Å of the higher symmetry of space group P-3m1."]}, "run_times": {"relaxation_and_ground_state": ["The learned potential PET-MAD, first guess at the structure, which DFT may not use (9 atoms): 11 s on 4 vCPUs (AMD EPYC).", "r²SCAN single point, 2 runs (9 atoms): 8 s (256 k-points, light settings) and 21 s (72 k-points, spin-polarised) on 4 vCPUs.", "r²SCAN single point, 10 runs (spin-polarised): from 8 s (9 atoms, 320 k-points, light settings) to 43 s (18 atoms, 384 k-points) on 16 vCPUs, summing to 3.3 min.", "r²SCAN relaxation, 6 runs: from 10 s (9 atoms, 300 k-points, 5 steps) to 52 s (18 atoms, 160 k-points, spin-polarised, 7 steps) on 16 vCPUs (AMD EPYC), summing to 3.5 min.", "r²SCAN single point, 6 runs (spin-polarised, light settings): from 45 s (18 atoms, 128 k-points) to 87 s (9 atoms, 256 k-points) on 16 vCPUs (AMD EPYC), summing to 6.6 min.", "r²SCAN single point with band energies (18 atoms, 384 k-points, bands at 241 k-points, spin-polarised): 78 s on 16 vCPUs (AMD EPYC).", "r²SCAN single point with density of states (18 atoms, 80 k-points, 640-point k-mesh for the density of states, spin-polarised): 2.4 min on 16 vCPUs (Intel Xeon).", "r²SCAN+SOC single point with density of states (18 atoms, 80 k-points, 640-point k-mesh for the density of states): 1.9 min on 16 vCPUs (AMD EPYC).", "Together these used 5.1 vCPU-hours."]}}